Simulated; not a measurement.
{"formula": "Li3Rh2Zn", "space_group": "Fddd", "property": "plasma frequency and Fermi velocity", "method": {"name": "r²SCAN", "program": "The DFT code and BoltzTraP2 26.3.1", "known_error": "In our tests on 28 metals, its plasma frequencies missed the measured ones by 13% in the median and were mostly too high, most of all in the magnets Fe and FeSn, at 1.7 and 2.6 times the measured."}, "notes": ["BoltzTraP2 interpolated the bands from 560 irreducible k-points. The sums over the Fermi surface are at 300 K, without spin–orbit coupling. The plasma frequency is Drude's, unscreened. All electrons are taken to have one mean free path λ, which isn't calculated. Correlations that make electrons heavier are left out."], "structure": {"origin_choice": 2, "cell": {"a": 5.565, "b": 7.049, "c": 16.305}, "sites": [["Li", "8a", 0.125, 0.125, 0.125], ["Li", "16g", 0.125, 0.125, 0.2946], ["Rh", "16g", 0.125, 0.125, 0.4647], ["Zn", "8b", 0.125, 0.125, 0.625]], "relaxed_in": "r²SCAN", "starting_structure": "a calculated one from the Alexandria database"}, "values": {"plasma_frequency_eV": 3.11, "rms_fermi_velocity_1e5_m_per_s": 3.61, "resistivity_times_mean_free_path_1e-16_ohm_m2": 20.8, "lowest_plasma_frequency_eV": 2.09, "highest_plasma_frequency_eV": 4.39, "resistivity_times_mean_free_path_along_best_axis_1e-16_ohm_m2": 12.0, "resistivity_times_mean_free_path_along_worst_axis_1e-16_ohm_m2": 39.2}, "ground_state": {"method": "r²SCAN", "program": "dft", "energy_above_hull_meV_per_atom": 27, "magnetic_order": "none"}, "notes_on_the_results": {"notes": ["The plasma frequency is 4.39 eV along c, 2.32 along b and 2.09 along a, with a root mean square of 3.11. On their own k-mesh, these sums have 0.38 states per eV and atom at the Fermi level.", "The resistivity times λ is 12.0 × 10⁻¹⁶ Ω m² along c, 28.1 along b and 39.2 along a, with a harmonic mean of 20.8."]}, "run_times": {"this_property": ["r²SCAN single point with band energies, 5 runs (12 atoms, 288 k-points): from 8 s (bands at 96 k-points) to 15 s (bands at 320 k-points) on 16 vCPUs (Intel Xeon), summing to 60 s.", "BoltzTraP2, band interpolation and Boltzmann transport, 3 runs (12 atoms): from 4 s (5 bands, 96 irreducible k-points) to 6 s (6 bands, 221 irreducible k-points) on 4 vCPUs (AMD EPYC), summing to 15 s.", "Together these used 17 vCPU-minutes."]}}